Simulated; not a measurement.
{"formula": "Mg2SiS4", "space_group": "I-42m", "property": "spin–orbit splittings at the band edges", "method": {"name": "r²SCAN with spin–orbit coupling", "program": "dft", "known_error": "In our tests on 11 semiconductors with no atom heavier than tellurium, r²SCAN's split-off energies were typically 5% under the measured ones (in Carrier and Wei, arXiv:cond-mat/0403409), while its gaps are usually too narrow, and its spin splittings have had only one test against measurement (Sakano et al., arXiv:1205.3005)."}, "notes": ["The bands, and so the gap, were made self-consistent with spin–orbit coupling, with no atom moved.", "Coordinates of k are in the reciprocal axes of the conventional cell.", "The remaining notes are on the crystal's structure and ground state.", "The gap in r²SCAN is typically 20 to 30% too narrow, by our tests."], "caution": "The crystal's structure or ground state is in some doubt; see the notes after the results.", "values": {"r²SCAN_gap_without_the_coupling_eV": 4.13, "r²SCAN_gap_with_the_coupling_eV": 4.13, "valence_top_at": "near k = (0.58, 0.02, 0)", "conduction_bottom_at": "Γ", "valence_spin_splitting_meV": 9, "conduction_spin_splitting_meV": 0, "conduction_spin_splitting_coefficient_α_eV_Å": "under 0.05"}, "structure": {"cell": {"a": 5.913, "c": 9.379}, "sites": [["Mg", "4d", 0, 0.5, 0.25], ["Si", "2a", 0, 0, 0], ["S", "8i", 0.2193, 0.2193, 0.115]], "relaxed_in": "r²SCAN", "starting_structure": "a calculated one from the Alexandria database"}, "ground_state": {"method": "r²SCAN", "program": "dft", "energy_above_hull_meV_per_atom": 53, "magnetic_order": "none"}, "notes_on_the_results": {"notes": ["Without the coupling, neither edge is a threefold level that lies clear of the other bands, so no split-off energy is given.", "Spins at the valence edge: the band's two branches lie 9.0 meV apart. The edge is a valley away from the k-points at which time reversal makes them meet, so it has no linear coefficient.", "Spins at the conduction edge: the band's two branches lie within 1 meV of each other. Near Γ they have no splitting that is linear in k, or one with a coefficient under 0.05 eV Å.", "The remaining notes are on the crystal's structure and ground state.", "The crystal lies 53 meV per atom above another structure of this formula, one from the Materials Project in space group Pnma."]}, "run_times": {"this_property": ["r²SCAN+SOC single point with band energies (7 atoms, 75 k-points, with a search for the band edges over many further k-points): 15 s on 16 vCPUs (AMD EPYC)."]}}